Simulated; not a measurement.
{"formula": "TlLaTiO4", "space_group": "P4/nmm", "property": "Bader charges", "method": {"name": "r²SCAN+rVV10, with Bader's analysis of the density", "program": "our DFT code", "known_error": "In our tests on over 100 crystals, our DFT code's and VASP's mean charges of an element differed by 0.01 e in the median, and by about 0.3 e at most, in perchlorates, where our DFT code's match a calculation with all the electrons."}, "notes": ["Sites are numbered by element in the order of the structure's list, and are given only where an element's atoms differ by 0.05 e or more.", "A Bader charge is not an oxidation state: in a salt it's usually smaller, and in an alloy it also counts how the atoms share the space.", "Our own script averages the atoms' charges, and gives any maximum of the density on a bond between two like atoms of a non-metal or metalloid to those atoms.", "The values leave out spin–orbit coupling.", "The remaining notes are on the crystal's structure and ground state.", "The gap in r²SCAN+rVV10 is typically 20 to 30% too narrow, by our tests."], "structure": {"origin_choice": 2, "cell": {"a": 3.767, "c": 14.66}, "sites": [["Tl", "2c", 0.25, 0.25, 0.0891], ["La", "2c", 0.25, 0.25, 0.4021], ["Ti", "2c", 0.25, 0.25, 0.7438], ["O", "2c", 0.25, 0.25, 0.564], ["O", "2c", 0.25, 0.25, 0.8638], ["O", "4f", 0.75, 0.25, 0.2876]], "relaxed_in": "r²SCAN+rVV10", "starting_structure": "a calculated one, made by putting other elements into a structure from the Materials Project or the Crystallography Open Database and relaxing it with the learned potential PET-OMat"}, "values": {"mean_charges_e": {"Tl": 0.74, "La": 2.12, "Ti": 2.28, "O": -1.28}, "charges_of_unlike_sites_e": {"O1": -1.41, "O2": -1.16, "O3": -1.29}, "mean_basin_volumes_Å3": {"Tl": 26.6, "La": 17.4, "Ti": 7.1, "O": 13.2}}, "ground_state": {"method": "r²SCAN+rVV10", "program": "our DFT code", "energy_above_hull_meV_per_atom": 28, "magnetic_order": "none"}, "run_times": {"this_property": ["Our DFT code, r²SCAN+rVV10 single point with Bader charges (14 atoms, 196 k-points): 30 s on 4 vCPUs (Intel Xeon)."]}}